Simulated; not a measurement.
{"formula": "Y3CS2", "space_group": "C2/m", "property": "optical response and colour of a metal", "method": {"name": "r²SCAN", "program": "dft", "known_error": "In our tests on 21 metals, its reflectance near 633 nm missed the measured one by 4 percentage points in the median, but by 19 to 28 in copper, TiN and AuAl₂, and in an earlier test by 38 in VN."}, "notes": ["The spectrum is that of independent particles, without local fields or spin–orbit coupling. The free electrons' damping isn't calculated, but taken as 0.1 eV. The transitions between bands are smeared by 0.1 eV, and their lifetimes, which would smooth peaks and dips, are left out.", "A reflectance is a flat surface's at normal incidence, and the colour is that of its mirror reflection in daylight. They and ε are means over polarisations. The film is free-standing and has that mean ε, and the sunlight is AM1.5G. The sphere is far smaller than the wavelength, and a value for a range is a mean over photon energy. The dip is the lowest clear local minimum from 390 to 750 nm, and its place is only rough.", "The lowest plasmon is taken as the first energy at which ε₁ rises through zero with an ε₂ under 2, or under 5 if that zero is sharp. The strongest peak of energy loss can lie far higher."], "values": {"unscreened_plasma_energy_of_free_electrons_eV": 4.15, "least_unscreened_plasma_energy_over_polarisations_eV": 3.7, "polarisation_of_plasmon_and_onset": "in the direction in which the crystal conducts best", "lowest_plasmon_eV": 1.55, "interband_onset_eV": null, "width_of_clear_window_above_plasmon_eV": 0.34, "reflectance_percent": {"450 nm": 26, "550 nm": 24, "633 nm": 17, "650 nm": 15}, "permittivity_at_633_nm": {"ε1": 5.2, "ε2": 2.0}, "dip_in_reflectance": {"wavelength_nm": 740, "reflectance_percent": 8}, "interband_ε2": {"0.5 eV": 2.9, "0.75 eV": 0.95, "1 eV": 0.75, "1.25 eV": 0.91, "1.5 eV": 1.3, "2 eV": 2.1, "3 eV": 4.8, "5 eV": 6.0}, "colour_CIELAB": {"L*": 55, "a*": -6, "b*": -4, "C*": 8}, "sunlight_absorbed_by_an_opaque_piece_percent": 60, "daylight_through_a_10_nm_film_percent": 64, "width_of_hyperbolic_range_eV": 0.0, "absorption_of_a_small_sphere_in_water_um2_per_um3": {"400 to 700 nm": 12, "700 to 1350 nm": 23}, "mean_interband_ε2_from_800_to_2500_nm": 1.1}, "structure": {"cell": {"a": 6.572, "b": 11.367, "c": 6.708, "beta": 109.09}, "sites": [["Y", "4i", 0.2839, 0, 0.7802], ["Y", "8j", 0.2472, 0.3212, 0.7785], ["C", "4g", 0, 0.3326, 0], ["S", "2a", 0, 0, 0], ["S", "2d", 0, 0.5, 0.5], ["S", "4h", 0, 0.1608, 0.5]], "relaxed_in": "r²SCAN", "starting_structure": "a guess, made by putting other elements into another crystal's structure, and relaxing or resizing it with learned potentials"}, "ground_state": {"method": "r²SCAN", "program": "dft", "energy_above_hull_meV_per_atom": 0, "magnetic_order": "none"}, "notes_on_the_results": {"notes": ["The free electrons' plasma energy is 4.15 eV (4.4 along b, 4.3 along a and 3.7 perpendicular to the ab plane). The plasmon is given for light polarised in the direction in which the crystal conducts best. With the transitions between bands, the lowest plasmon lies at 1.55 eV, where that polarisation's ε₁ rises through zero and ε₂, with the free electrons' part, is 1.2.", "Up to 8 eV, the mean ε₂ of the transitions between bands has local peaks of 5.5 at 2.7 eV and 8.5 at 7.0 eV. For light polarised in the direction in which the crystal conducts best, the ε₂ of the transitions between bands is already over 1 at 0.3 eV, the lowest energy that is looked at, so no onset is given. But it falls under 1 higher up. Counting only energies below 5 eV, it stays there longest from 0.68 eV, and that stretch ends at 1.89 eV. It stays under 1 from the plasmon up to 1.89 eV, which is a clear window of 0.34 eV.", "Between 0.5 and 5 eV, a small sphere of it in water absorbs with its most prominent peak at 1.32 eV, where its cross-section for each volume is 62 μm² per μm³ and ε is −3.5 + 1.6i for the polarisation that absorbs most. The sphere's plasmon needs ε₁ near −3.5 and a small ε₂.", "From 7.22 eV to 7.82 eV, ε₁ is negative for one polarisation and positive for another, and that is the widest of several such stretches. But to count as hyperbolic it has to be larger in size than ε₂ in both, and no such range is 0.05 eV wide. Within that stretch it comes nearest at 7.42 eV, where ε is −0.35 + 8.3i at 16° from a and 0.27 + 7.4i at 35° from c."]}, "run_times": {"this_property": ["r²SCAN single point with independent-particle optics (12 atoms, 256 k-points, 128-point k-mesh for the optics, 150 bands, k·p interpolation between the k-points): 48 s on 16 vCPUs (AMD EPYC)."]}}